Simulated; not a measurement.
{"formula": "Zn(N3)2", "space_group": "P2_1/c", "property": "doping limits", "method": {"name": "r²SCAN+rVV10 supercells of the charged native defects, at one k-point, corrected for their size, and set against HSE06's band edges", "program": "VASP 6.6.1, with our DFT code for the band edges and the permittivity, and pydefect 0.10.1 for the correction", "known_error": "Where two crystals' limits differed by 0.75 eV or more, the one with the lower value had reached the higher measured carrier density in 26 of 26 p-type pairs, mostly against three oxides, and 36 of 47 n-type ones, and in wide gaps the limits can be too hopeful by 0.7 eV or more."}, "notes": ["A limit is the Fermi level at which the first of these native defects costs nothing, and says nothing of whether a dopant dissolves or is shallow.", "The remaining notes are on the crystal's structure and ground state.", "r²SCAN makes azides too stable beside N₂. So an azide can seem stable though the real one would release energy by giving off N₂.", "The gap in r²SCAN+rVV10 is typically 20 to 30% too narrow, by our tests."], "values": {"host_band_gap_eV": 4.91, "p_type_limit_above_valence_band_eV": 2.98, "n_type_limit_below_conduction_band_eV": 1.77, "growth_for_these_limits": "the only one that competing phases leave"}, "structure": {"cell": {"a": 3.433, "b": 16.053, "c": 7.275, "beta": 111.31}, "sites": [["Zn", "4e", 0.0558, 0.0847, 0.1026], ["N", "4e", 0.1604, 0.5378, 0.6741], ["N", "4e", 0.1965, 0.74, 0.6392], ["N", "4e", 0.2962, 0.7016, 0.2324], ["N", "4e", 0.3633, 0.0961, 0.5355], ["N", "4e", 0.3938, 0.6386, 0.3318], ["N", "4e", 0.4065, 0.5677, 0.8233]], "relaxed_in": "r²SCAN+rVV10", "starting_structure": "a calculated one from the Materials Project"}, "ground_state": {"method": "r²SCAN+rVV10", "program": "our DFT code", "energy_above_hull_meV_per_atom": 405, "magnetic_order": "none"}, "notes_on_the_results": {"notes": ["The limits are from vacancies of Zn and N; the vacancy of a whole N₃ group; interstitial Zn and N; the antisites Zn on N and N on Zn. Of the sites of N, only three were calculated. Net charges are in brackets, with any spin. The elements' usual charges are no guide here, so each is taken with its electrons paired at growing charges of both signs, up to one that is too great for it, and beyond 4 only as far as its ions' full charges lead. Unpaired electrons are tried where one of those states has a level for them. A listed state needn't be the defect's stable one anywhere in the gap, and at a high charge may include carriers that the host traps beside it. A defect that rebuilds its bonds in a way that wasn't calculated may cost less, which would make a limit too hopeful. No group was calculated as an interstitial. The supercell has 112 atoms, and its images lie 9.1 Å apart. There, at one mean-value k-point, away from Γ, VASP relaxed 106 defect structures with PBEsol, and then, with r²SCAN+rVV10, each defect's best at each charge that it held. A relaxation stops, often at its first step in the second functional, once it is predicted to gain under 4 meV more in the first or 8 meV in the second, and that gain is counted. One that runs out of steps may have up to 50 meV left. The size correction (after Kumagai and Oba) uses a static permittivity of 3.7 to 7.2 by axis.", "Aligned by the mean electrostatic potential, HSE06's valence-band top lies 0.51 eV below r²SCAN+rVV10's, and its conduction-band bottom 0.52 eV above r²SCAN+rVV10's, whose gap is 3.88 eV with the supercell's settings. The chemical potentials are bounded by the crystal's competing phases, calculated in our DFT code with r²SCAN+rVV10 at 0 K, and by N₂ at 1000 K and 1 bar, with free energies from CODATA and the NIST-JANAF tables. Any lower form of its own formula is ignored. These energies put the crystal 370 meV per atom above its competing phases of other formulas, so it is taken as level with them, which narrows the chemical potentials' range or fixes them. No growth is in equilibrium with so unstable a crystal. Its own atoms' chemical potentials are on average 0.37 eV higher than those that are used, and one element's may be many times that, which could shift a limit either way.", "p-type limit: 2.98 eV, counted from the valence-band top into the gap. With the Fermi level there, the N vacancy (+) costs nothing. This is with chemical potentials, counted from the elements at 0 K, of −0.11 eV for Zn and 0.00 eV for N, in equilibrium with solid Zn₃N₂ from the Materials Project. By these energies the crystal can't form from N₂ at 1000 K and 1 bar (−1.03 eV for N).", "In that growth, with the Fermi level at the valence-band top, the formation energies, in the order in which the donors would pin it, are −2.98 eV for the N vacancy (+), −2.70 eV for the N₃ vacancy (+), −5.18 eV for Zn on N (3+), −1.68 eV for Zn on N (+), −2.98 eV for interstitial Zn (2+), −2.78 eV for Zn on N (2+, spin 1/2), −0.38 eV for interstitial Zn (+, spin 1/2), 1.80 eV for interstitial N (+), 4.89 eV for the Zn vacancy (+, spin 1/2) and 5.20 eV for N on Zn (+). For a lower form of interstitial N (+), interstitial N (3+), interstitial N (2+) and a lower form of Zn on N (3+) there is only a rough estimate from PBEsol, by which each would pin the Fermi level later. Around the N vacancy (+), one N atom nearby moves 1.0 Å, into the empty site (so that the vacancy is then on that atom's site), and then has 1 N at 1.11 Å.", "n-type limit: 1.77 eV, counted from the conduction-band bottom into the gap. With the Fermi level there, the N₃ vacancy (−) costs nothing. This is in the same growth.", "In that growth, with the Fermi level at the conduction-band bottom, the formation energies, in the order in which the acceptors would pin it, are −1.77 eV for the N₃ vacancy (−), −1.46 eV for N on Zn (−), −2.36 eV for the Zn vacancy (2−), −0.83 eV for the N vacancy (−), −1.60 eV for interstitial Zn (2−), −2.32 eV for interstitial Zn (3−, spin 1/2), −2.27 eV for Zn on N (3−), −2.67 eV for interstitial Zn (4−), −1.25 eV for Zn on N (2−, spin 1/2), −1.17 eV for N on Zn (2−, spin 1/2), −1.13 eV for interstitial N (3−), −0.32 eV for Zn on N (−), −0.44 eV for interstitial N (2−, spin 1/2), −0.19 eV for interstitial N (−), 0.14 eV for interstitial Zn (−, spin 1/2) and 1.11 eV for the Zn vacancy (−, spin 1/2). Where a defect costs more at a greater charge, by these energies it never takes that charge with the Fermi level in the gap. For Zn on N (4−) there is only a rough estimate from PBEsol, by which it would pin the Fermi level later. Around the N₃ vacancy (−), its 2 nearest Zn (at first 2.72 to 2.82 Å away) move about 0.45 Å inwards, and its 3 nearest N (at first 2.93 to 3.14 Å away) move about 0.05 Å inwards, counted from where the group's middle was.", "HSE06 often falls short in a gap this wide. DD-RSH-CAM, a hybrid whose exact exchange follows the crystal's screening in r²SCAN, puts the band edges 7.0 eV apart, by our DFT code and without spin–orbit coupling. With its edges in place of HSE06's, the same defects would give a p-type limit of 4.08 eV and an n-type limit of 2.75 eV. In our tests on four oxides and nitrides, published n-type limits lay within about 0.2 eV of DD-RSH-CAM's, and three p-type ones between the two hybrids'.", "The Zn vacancy (2+), the N vacancy (3+), the N vacancy (2+), the N₃ vacancy (3+), the N₃ vacancy (2+), interstitial Zn (4+), interstitial Zn (3+), Zn on N (5+), Zn on N (4+), N on Zn (3+) and N on Zn (2+) are left out, since each doesn't hold that charge here, and takes electrons from the valence band or from distant atoms. The Zn vacancy (4−), the N vacancy (3−), the N vacancy (2−), the N₃ vacancy (3−), the N₃ vacancy (2−) and N on Zn (3−) are left out, since each doesn't hold that charge here, and gives electrons to the conduction band or to distant atoms. Whether a defect holds a charge was tested only in PBEsol or r²SCAN, so a state that is left out might be held with the Fermi level between r²SCAN's band edge and HSE06's. One of the runs for each of interstitial N (3+) and N on Zn (3−) gave no usable energy, so a cheaper form may have been missed. A hole or an electron in a wide orbital that is made of a band's own states is taken to move with that band's edge from r²SCAN to HSE06. The formation energies above include that change, which is 0.51 eV for the Zn vacancy (+, spin 1/2) and 0.52 eV for N on Zn (2−, spin 1/2)."]}, "run_times": {"this_property": ["Our DFT code, r²SCAN single point, 2 runs (28 atoms): 15 s (28 k-points) and 26 s (120 k-points) on 4 vCPUs (Intel Xeon).", "Our DFT code, r²SCAN single point with band energies, 2 runs (28 atoms): 10 s (48 k-points, bands at 4 k-points) and 17 s (28 k-points, bands at 75 k-points) on 16 vCPUs.", "Our DFT code, r²SCAN single point with band energies, 2 runs (28 atoms, 28 k-points): 17 s (bands at 36 k-points) and 17 s (bands at 10 k-points) on 4 vCPUs (Intel Xeon 6975P-C).", "Our DFT code, HSE06 single point with band energies (28 atoms, 18 k-points, bands at 5 k-points): 2.5 min on 16 vCPUs (AMD EPYC).", "Our DFT code, r²SCAN DFPT Γ-point phonons, permittivity and Born charges with their ground state (28 atoms, 28 k-points, further k-points of its own for the field's response): 2.4 min on 4 vCPUs (AMD EPYC 9R45).", "pydefect, finite-size charge corrections, 134 runs: 2 to 5 s each on 4 vCPUs, summing to 6.4 min.", "Our DFT code, r²SCAN DFPT permittivity and Born charges with their ground state (28 atoms, 28 k-points, further k-points of its own for the field's response): 14 s on 16 vCPUs (AMD EPYC).", "Our DFT code, RPA@r²SCAN dielectric matrix at one q-point with its ground state (28 atoms, 3 k-points, 1,558 empty bands, 150 eV screening cutoff): 54 s on 16 vCPUs (AMD EPYC).", "Our DFT code, DD-RSH-CAM single point (28 atoms, 18 k-points): 1.8 min on 16 vCPUs (AMD EPYC).", "Our DFT code, DD-RSH-CAM's screened stand-in single point with band energies (28 atoms, 18 k-points, bands at 5 k-points): 2.9 min on 16 vCPUs (AMD EPYC).", "Its runs, timed or not, include those on the perfect crystal, and any on an element, but not those behind its hull of competing phases."]}}